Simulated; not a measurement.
{"subject": "Segregation of Mg in place of Co to the coincidence interface of Si-terminated CoSi2(111) with two sheets of graphene", "series": ["Guests in place of Co at the coincidence interface of Si-terminated CoSi2(111) with two sheets of graphene, in which the guest changes", "Mg in place of Co at the interfaces of CoSi2 (fluorite), in which the other material or the faces that meet changes"], "method": "Plane-wave PAW r²SCAN+rVV10, at a cutoff of 510 eV, with no spin–orbit coupling, zero-point energy or entropy. The periodic cell has 192 sites and one guest for every 1.10 nm² of the interface, 11.3 Å from its images. Its size is fixed, and its second interface, whose atoms are held, is 13.9 Å away across the CoSi2. The learned potential PET-MAD proposed forms at the interface from 21 starts. r²SCAN+rVV10 relaxed 2 of those forms, mostly the likeliest to be lowest. The perfect crystal, in a cell of 96 sites, was searched likewise. Throughout, the perfect crystal included, the guest replaces one Co atom. It may prefer another sort of site, which isn't compared here. A guest beside a vacancy wasn't tried, and a large one may lie lower there. Nor was it tried on the sites of the C or inside that, where it may lie lower. Relaxations ran to 0.015 eV/Å, looser than the program's default, on 4 k-points with a Gaussian smearing of 0.25 eV. Each energy is a single point on 27 k-points, at a smearing of 0.15 eV, with a search for lower electronic states, extrapolated to no smearing. In those the program solves a few k-points and interpolates to the rest, which isn't its default, and the search's trials take a coarser mesh. The other cells' meshes are about as dense. The other methods are such single points on r²SCAN+rVV10's lowest structures, scaled to their own volume of CoSi2: rev-vdW-DF2 (390 eV, lengths × 1.0081) and RPBE+D4 (390 eV, lengths × 0.994). Neighbours are an element's atoms up to 1.25 times as far as its nearest. A segregation energy is a form's energy less that of the guest's lowest form in the perfect crystal, so a negative one means that the interface binds it. Whether the guest would dissolve or precipitate isn't tested.", "known_errors": "In our tests on 6 cases at interfaces, twice the area moved the lowest segregation energy by 0.04 eV on average (8% of the mean size, and at most 0.11 eV), and the change in the work of separation by 0.07 eV on average (8% of the mean size, and at most 0.18 eV). Harder searches on other potentials found a form over 0.05 eV lower, in the bulk or at the interface, in none of 20 random cases, and on the faces in 4 of 20. None of those tests had a compound wire or SiO2. ", "lab_check": "Too few measurements could be compared to pass or fail our segregation energies at interfaces. Against the only one, a loosely measured enthalpy at Al's interface with Al₂O₃, r²SCAN bound the guest too weakly, by 57% of the measured size.", "clean_interface": {"method": "r²SCAN+rVV10", "surface_cells_of_wire_and_partner": [3, 7], "angle_between_their_shortest_lattice_vectors_deg": 10.9, "wire_strain_percent": 0, "partner_principal_strains_percent": [0.1, 0.1], "wire_thickness_A": 13.9, "partner_thickness_A": 6.7, "wire_atoms_in_a_full_layer": 27, "wire_atoms_added_at_the_interface": 0, "wires_outer_layers": [{"atoms": 27, "spacing_from_the_partners_first_layer_A": 4.1}], "pairs_across_the_interface": {"Co-C": {"shortest_A": 4.15}, "Si-C": {"shortest_A": 3.4}}, "a_layer_of_the_wire": "It has 3 planes, over which its values are means. The outermost plane is 3.41 Å from the partner's first layer.", "work_of_separation_J_m2": 0.4, "work_of_parting_one_layer_within_the_wire_J_m2": 3.67, "found_by": "learned potentials' searches over translations and the number of the wire's formula units, with the lowest forms relaxed in r²SCAN+rVV10. The orientation and termination were chosen, and the interface was kept sharp."}, "doubts": ["Some of these results are doubtful; see the notes after them."], "in_the_perfect_crystal": [{"form": "off its site, with one Co site left empty 2.6 Å away", "r²SCAN+rVV10": {"site_without_the_guest": {"neighbours": "8 Si at a mean 2.30 Å", "Voronoi_volume_A3": 10.5}, "guest_off_that_site_A": 2.64, "guest_to_neighbours_A": {"Si": [2.48, 2.48, 2.48, 2.48, 2.48, 2.48, 2.48, 2.48], "Co": [2.59, 2.59, 2.59, 2.59, 2.62]}, "guest_Voronoi_volume_A3": 11.2, "largest_move_of_the_host_A": 0.19, "guest_Bader_charge_e": 1.62}}], "at_the_interface": [{"form": "off its site, 0.4 Å from the plane, with one Co site left empty 3.0 Å away", "such_places_per_nm2": 8.2, "r²SCAN+rVV10": {"site_without_the_guest": {"neighbours": "7 Si at a mean 2.28 Å", "Voronoi_volume_A3": 12.6}, "guest_off_that_site_A": 2.96, "guest_to_neighbours_A": {"C": [2.4, 2.43, 2.71, 2.77], "Si": [2.62, 2.62, 2.65, 2.84], "Co": [2.82, 2.85]}, "guest_Voronoi_volume_A3": 17.2, "largest_move_of_the_host_A": 0.16, "guest_Bader_charge_e": 1.63, "segregation_energy_eV": -3.05}}], "lowest_form": {"segregation_energy_eV": {"r²SCAN+rVV10": -3.05, "rev-vdW-DF2": -2.76, "RPBE+D4": -3.34}, "agreement": "The methods agree on the sign. In r²SCAN+rVV10, rev-vdW-DF2 and RPBE+D4 the interface binds the guest. They span 0.58 eV, or 17% of the largest."}, "cohesion": {"method": "The cell is parted between its two materials by 13 Å of vacuum, with a dipole correction, and relaxed. The change in the work of separation is the guest's energy on the faces less that in its lowest form at the interface (Rice and Wang's measure), so a positive one strengthens it and a negative one embrittles it. This is ideal brittle parting, with no plasticity, and it matters only as far as the guest gathers there. r²SCAN+rVV10 relaxed 5 of the potential's forms on the faces. The two materials stay joined at the cell's second interface.", "lab_check": "This sort missed its lab check, of the sign of a guest's effect on adhesion. With the guest in the lowest form that counted on either face, r²SCAN (in some cases r²SCAN+rVV10) had the right sign in 12 of 13 cases where it lowers a measured adhesion, and in 6 of 11 where it raises one (3 of 11 before we found values on oxides' faces unsound, and stopped counting them). With the guest kept on the wire's face those were 9 of 13 and 9 of 11. Most of the measurements are loose, and a bare face can be far more reactive than a real one.", "with_the_guest_on_the_face_of_the_wire": {"form": "1.3 Å beyond the outermost plane of the face of CoSi2, with one Co site left empty 3.0 Å away", "r²SCAN+rVV10": {"site_without_the_guest": {"neighbours": "7 Si at a mean 2.28 Å"}, "guest_off_that_site_A": 2.96, "guest_to_neighbours_A": {"Si": [2.61, 2.61, 2.62, 2.81], "Co": [2.83, 2.83]}, "largest_move_of_the_host_A": 0.14, "guest_Bader_charge_e": 1.5, "change_in_work_function_eV": -0.83, "segregation_energy_eV": -2.84}, "change_in_work_of_separation_eV_per_guest": {"r²SCAN+rVV10": 0.21, "rev-vdW-DF2": 0.18, "RPBE+D4": 0.07}, "at_this_coverage": {"r²SCAN+rVV10": {"J_m2": 0.03, "percent_of_the_clean_work": 7.7}}, "agreement": "The methods agree on the sign. In r²SCAN+rVV10, rev-vdW-DF2 and RPBE+D4 it raises the work of separation of the interface. They span 0.14 eV, or 67% of the largest."}, "with_the_guest_on_the_face_of_the_other_material": {"form": "3.6 Å beyond the outermost plane of the face of C, with one Co site left empty on the other face", "r²SCAN+rVV10": {"site_without_the_guest": {"neighbours": "7 Si at a mean 2.28 Å"}, "guest_to_neighbours_A": {"C": [3.8, 3.82, 3.82, 3.86, 3.87, 3.89, 4.48, 4.52, 4.52, 4.59, 4.6, 4.63]}, "largest_move_of_the_host_A": 0.14, "guest_Bader_charge_e": 0.07, "change_in_work_function_eV": 0.08, "segregation_energy_eV": -0.31}, "change_in_work_of_separation_eV_per_guest": {"r²SCAN+rVV10": 2.74, "rev-vdW-DF2": 2.11, "RPBE+D4": 2.03}, "at_this_coverage": {"r²SCAN+rVV10": {"J_m2": 0.4, "percent_of_the_clean_work": 100.0}}, "agreement": "The methods agree on the sign. In r²SCAN+rVV10, rev-vdW-DF2 and RPBE+D4 it raises the work of this parting, which isn't the easiest. They span 0.71 eV, or 26% of the largest."}}, "structure": {"about": "The lowest form at the interface, relaxed in r²SCAN+rVV10, in Å, from the guest outwards. The interface is normal to z.", "cell": [[5.63, 9.751, 0.0], [-11.259, 0.0, 0.0], [0.0, 0.0, 20.642]], "atoms": "Mg 0.00 0.00 0.00; C -0.84 0.05 2.25; C 0.24 -0.88 2.25; Si 1.98 1.09 -1.34; Si -1.95 1.10 -1.37; Si 0.02 -2.29 -1.32; C -0.57 1.45 2.22; C 1.59 -0.41 2.23; Co 0.04 2.04 -1.95; Si 0.06 -0.07 -2.84; Co -1.77 -1.10 -1.94; C 0.78 1.92 2.21; C 1.85 0.99 2.22; C -2.18 -0.41 2.20; C -0.03 -2.28 2.20; C -1.64 2.38 2.17; C 2.66 -1.34 2.17; C -2.44 -1.81 2.18; C -1.37 -2.74 2.18; C -3.25 0.52 2.16; C 1.05 -3.20 2.17; C 1.05 3.31 2.16; C 3.19 1.45 2.16; C -2.98 1.91 2.15; C 2.39 -2.73 2.16; Si 0.02 4.27 -1.34; Si -3.71 -2.20 -1.35; C -1.37 3.77 2.14; Si -1.82 3.21 -2.74; Si 1.90 3.20 -2.72; Si -3.71 -0.06 -2.74; C 4.00 -0.88 2.15; Si -1.84 -3.29 -2.72; Si 3.76 -0.08 -2.73; Si 1.92 -3.26 -2.73; Si 3.86 -2.26 -1.32; C -0.03 4.23 2.14; Co -3.74 2.13 -2.03; Si 0.03 2.12 -4.26; Co 3.80 2.09 -2.00; Si -1.85 -1.13 -4.26; Si 1.91 -1.13 -4.24; C 4.26 0.52 2.14; Co 0.07 -4.38 -2.00; C -3.78 -2.27 2.15; C -1.64 -4.13 2.14; C 2.39 3.77 2.14; C 3.46 2.84 2.14; Co 0.05 -0.06 -5.05; C -4.59 0.05 2.13; C 0.78 -4.59 2.14; C 3.46 -3.66 2.13; C -4.85 -1.34 2.14; C -0.76 0.11 5.46; C 0.58 0.57 5.45; C -1.03 -1.28 5.45; C 1.65 -0.35 5.45; C -2.44 4.70 2.13; C -1.83 1.04 5.46; C 0.85 1.97 5.45; C -4.05 -3.66 2.13; C -2.98 -4.59 2.13; Si 3.81 4.27 -1.36; C 0.04 -2.21 5.45; C 1.38 -1.75 5.45; Si 5.69 1.06 -1.36; Co -5.62 -1.12 -1.98; Si -3.72 2.12 -4.30; C 5.60 0.98 2.12; Co -3.71 -4.39 -1.98; Si 3.80 2.12 -4.28; Si 0.04 -4.39 -4.28; Si -1.83 1.03 -5.78; C -1.56 2.43 5.46; C -0.22 2.89 5.45; Si 1.92 1.04 -5.79; C -2.37 -1.75 5.45; C 4.80 3.30 2.12; Si 0.03 -2.22 -5.79; C 2.99 0.11 5.45; Co -1.83 3.20 -5.04; Co 1.91 3.20 -5.02; Co -3.71 -0.05 -5.04; Co 3.77 -0.07 -5.01; Co -1.84 -3.29 -5.01; Co 1.92 -3.27 -5.01; C -3.17 0.57 5.46; C 2.19 2.43 5.45; C -3.44 -0.82 5.45; C 3.26 1.50 5.45; C -0.22 -3.61 5.45; C 2.46 -2.68 5.46; C 5.87 2.38 2.12; C -6.19 -1.80 2.13; C -2.64 -3.14 5.45; C 4.07 -0.82 5.46; C -2.64 3.36 5.45; C 0.04 4.29 5.45; C -1.56 -4.07 5.46; C 3.80 -2.21 5.46; Si -5.58 -3.31 -2.73; Si 5.65 3.21 -2.77; C -4.24 1.50 5.45; C 2.46 3.82 5.46; C -5.39 -4.12 2.12; Si -5.58 -1.13 -4.27; C 0.85 -4.53 5.45; C 2.19 -4.07 5.45; Si -3.72 -4.38 -4.26; Si 0.04 4.29 -5.77; Si -3.72 -2.22 -5.77; C 5.07 4.70 2.13; Si 3.80 -2.22 -5.79; Si 0.05 -0.04 -7.34; C -4.78 -1.28 5.45; C 1.38 4.75 5.45; C 4.60 1.97 5.45; C -6.46 -3.20 2.13; C -2.37 4.75 5.45; C -3.98 -3.61 5.45; C 5.41 -0.36 5.45; C -5.05 -2.68 5.45; C 3.80 4.29 5.46; C 5.67 1.04 5.45; C 7.21 2.84 2.13; C 4.87 3.36 5.46; Si 3.78 4.29 -5.77; Si 5.65 1.02 -5.77; Si -1.83 3.21 -7.33; Co -5.59 -3.30 -5.03; Si -3.71 -0.04 -7.34; Si 1.92 3.20 -7.33; Si -1.83 -3.29 -7.32; Si 3.79 -0.05 -7.32; Co 5.66 3.20 -5.07; Si 1.92 -3.29 -7.32; Co -1.83 1.04 -8.07; Co 1.92 1.04 -8.08; Co 0.04 -2.22 -8.07; Si 7.54 4.25 -1.37; C 7.48 4.23 2.13; Si 0.04 -0.04 8.86; Co -7.50 -4.37 -1.97; C -6.39 -3.14 5.46; Si 0.05 2.12 -8.84; Si -1.83 -1.13 -8.84; C 6.21 3.82 5.45; Si 1.92 -1.13 -8.84; Co 0.05 4.29 -8.07; Co -3.71 -2.21 -8.07; Co 3.80 -2.21 -8.07; C 7.28 2.89 5.45; Si -1.83 3.20 8.86; Si -3.71 -0.04 8.86; Si 1.92 3.21 8.86; Si -1.83 -3.30 8.86; Si 3.80 -0.05 8.86; Si 1.92 -3.29 8.86; Si -7.47 -4.39 -4.27; C -6.66 -4.53 5.45; Co 0.05 2.12 9.51; Co -1.83 -1.13 9.51; Co 1.92 -1.13 9.51; Si -5.59 -3.29 -7.33; Si -3.71 2.12 -8.84; Si 5.67 3.21 -7.35; Si 3.80 2.12 -8.84; Si 0.04 -4.38 -8.84; Co 3.79 4.29 -8.07; Co 5.67 1.03 -8.07; Si 7.55 4.30 -5.77; Co -3.71 2.12 9.51; Co 3.80 2.12 9.51; Co 0.05 -4.38 9.51; Si -1.83 1.04 10.28; Si 1.92 1.04 10.28; Si 0.04 -2.21 10.28; Si -5.59 -1.13 -8.84; Si -3.71 -4.38 -8.84; Si -5.59 -3.29 8.86; Si 5.67 3.21 8.86; Co -5.58 -1.13 9.51; Co -3.71 -4.38 9.51; Si 0.04 4.29 10.28; Si -3.71 -2.21 10.28; Si 3.80 -2.21 10.28; Si 3.80 4.29 10.28; Si 5.67 1.04 10.28; Co 7.55 4.30 -8.07; Si -7.46 -4.38 -8.84; Co -7.46 -4.38 9.51; Si 7.55 4.29 10.28"}, "notes_on_the_results": {"doubts": ["In RPBE+D4, at the interface, the program questioned a state or an energy (dispersion_reference_change)."]}, "run_times": ["r²SCAN+rVV10 stresses of the perfect crystal, for its lattice, in the DFT code (3 atoms): 8 s on 16 vCPUs (AMD EPYC).", "relaxations with the learned potential PET-MAD, which propose the guest's sites, 3 runs (96 to 192 atoms): 45 to 158 s each on 16 vCPUs (Intel Xeon).", "r²SCAN+rVV10 relaxation, 14 runs (96 to 192 atoms): 71 to 3,690 s each on 8 vCPUs (AMD EPYC, AMD EPYC 9755, Intel Xeon, Intel Xeon 6975P-C).", "r²SCAN+rVV10 single point, with a search for lower electronic states, in the DFT code, 2 runs (96 atoms): 412 to 682 s each on 8 vCPUs (Intel Xeon).", "rev-vdW-DF2 stresses of the perfect crystal, for its lattice, in the DFT code (3 atoms): 11 s on 16 vCPUs (AMD EPYC).", "rev-vdW-DF2 single point, with a search for lower electronic states, in the DFT code, 2 runs (96 atoms): 304 to 373 s each on 8 vCPUs (AMD EPYC, Intel Xeon).", "RPBE+D4 stresses of the perfect crystal, for its lattice, in the DFT code (3 atoms): 8 s on 16 vCPUs (AMD EPYC).", "RPBE+D4 single point, with a search for lower electronic states, in the DFT code, 2 runs (96 atoms): 178 to 206 s each on 8 vCPUs (AMD EPYC).", "r²SCAN+rVV10 single point, with a search for lower electronic states, in the DFT code, 2 runs (192 atoms): 673 to 1,392 s each on 16 vCPUs (AMD EPYC, Intel Xeon).", "rev-vdW-DF2 single point, with a search for lower electronic states, in the DFT code, 3 runs (192 atoms): 28 to 42 s each on one H100.", "rev-vdW-DF2 single point, with a search for lower electronic states, in the DFT code, 2 runs (192 atoms): 21 to 27 s each on one H200.", "RPBE+D4 single point, with a search for lower electronic states, in the DFT code, 3 runs (192 atoms): 25 to 33 s each on one H100.", "RPBE+D4 single point, with a search for lower electronic states, in the DFT code, 2 runs (192 atoms): 22 to 26 s each on one H200.", "r²SCAN+rVV10 single point, with a search for lower electronic states, in the DFT code (192 atoms): 79 s on one H200.", "r²SCAN+rVV10 single point, with a search for lower electronic states, in the DFT code, 3 runs (192 atoms): 74 to 95 s each on one H100."]}